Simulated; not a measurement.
{"formula": "PdCu3", "space_group": "Pm-3m", "property": "relaxed structure and ground state", "method": {"name": "revPBE+D3", "program": "dft", "in_general": "The crystal is relaxed with density functional theory in a plane-wave PAW code, using revPBE+D3, with spin. That is revPBE, a GGA functional, with the D3(BJ) correction for dispersion forces. DFT starts from a learned potential's guess (PET-MAD or PET-OMat) where that lies near the starting structure, and from the starting structure too where the guess goes far. A few collinear magnetic orders are tried wherever a moment survives, and the relaxation keeps the starting symmetry unless such an order lowers it. All this is at 0 K, for perfectly ordered crystals, without zero-point energy, spin–orbit coupling or a Hubbard U."}, "values": {"volume_Å3_per_atom": 11.94, "density_g_per_cm3": 10.33, "formation_energy_eV_per_atom": -0.086, "band_gap_eV": 0.0, "magnetic_order": "none"}, "structure": {"cell": {"a": 3.628}, "sites": [["Pd", "1a", 0, 0, 0], ["Cu", "3c", 0, 0.5, 0.5]], "relaxed_in": "revPBE+D3", "starting_structure": "a measured one from the Crystallography Open Database", "before_relaxation": {"space_group": "Pm-3m", "cell": {"a": 3.69}, "sites": [["Pd", "1a", 0, 0, 0], ["Cu", "3c", 0, 0.5, 0.5]]}}, "measured": ["Measured at an unlisted temperature: a = 3.690 Å (Wyckoff, The Structure of Crystals, second edition, 1931; COD 5910109). Cells that old were often given in kX units, and so may be 0.2% too short. The relaxed volume is 5.0% smaller."], "notes_on_the_results": {"notes": ["Relaxed PdCu₃: space group Pm-3m, 4 atoms in the primitive cell, 11.94 Å³ per atom, 10.33 g/cm³", "Neighbours: Pd has 12 Cu at 2.57 Å [cuboctahedron]. Cu has 4 Pd at 2.57 Å and 8 Cu at 2.57 Å [cuboctahedron]. The shortest Pd–Pd distance is 3.63 Å.", "Formation energy: −0.086 eV per atom, from fcc Pd (space group Fm-3m) and fcc Cu (space group Fm-3m).", "Magnetism: no moments. No lower state came from starting with parallel spins.", "Band gap (revPBE+D3): none, so it is a metal. The density of states at the Fermi level, averaged over about 0.1 eV, is 0.39 per eV per atom."]}, "run_times": {"this_calculation": ["revPBE+D3 single point, 4 runs (4 atoms): from 3 s (686 k-points, spin-polarised, light settings) to 4 s (256 k-points, spin-polarised) on 4 vCPUs (AMD EPYC), summing to 13 s.", "revPBE+D3 relaxation, 2 runs (4 atoms): 6 s (686 k-points, 5 steps) and 8 s (4,394 k-points, 4 steps) on 4 vCPUs (AMD EPYC).", "revPBE+D3 single point with band energies (4 atoms, 11×11×11 k-mesh, bands at 176 k-points): 4 s on 4 vCPUs (AMD EPYC).", "s-dftd3, D3 dispersion energies at several volumes (4 atoms): 1 s on 4 vCPUs (AMD EPYC).", "Together these used 2.1 vCPU-minutes."]}}